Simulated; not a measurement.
{"formula": "Al2MoO6", "space_group": "P4_2/mnm", "property": "spin–orbit splittings at the band edges", "method": {"name": "r²SCAN with spin–orbit coupling", "program": "dft", "known_error": "In our tests on 11 semiconductors with no atom heavier than tellurium, r²SCAN's split-off energies were typically 5% under the measured ones (in Carrier and Wei, arXiv:cond-mat/0403409), while its gaps are usually too narrow, and its spin splittings have had only one test against measurement (Sakano et al., arXiv:1205.3005)."}, "notes": ["The bands, and so the gap, were made self-consistent with spin–orbit coupling, with no atom moved.", "The crystal has an inversion, which with time reversal keeps every level twofold, so no band's spins are split.", "The remaining notes are on the crystal's structure and ground state.", "The gap in r²SCAN is typically 20 to 30% too narrow, by our tests."], "values": {"r²SCAN_gap_without_the_coupling_eV": 1.22, "r²SCAN_gap_with_the_coupling_eV": 1.22, "valence_top_at": "Γ", "conduction_bottom_at": "Γ", "valence_spin_splitting_meV": 0, "valence_spin_splitting_coefficient_α_eV_Å": 0, "conduction_spin_splitting_meV": 0, "conduction_spin_splitting_coefficient_α_eV_Å": 0}, "structure": {"cell": {"a": 4.486, "c": 8.572}, "sites": [["Al", "4e", 0, 0, 0.336], ["Mo", "2a", 0, 0, 0], ["O", "4f", 0.305, 0.305, 0], ["O", "8j", 0.3019, 0.3019, 0.3339]], "relaxed_in": "r²SCAN", "starting_structure": "a calculated one from the Alexandria database"}, "ground_state": {"method": "r²SCAN", "program": "dft", "energy_above_hull_meV_per_atom": 60, "magnetic_order": "none"}, "notes_on_the_results": {"notes": ["Without the coupling, neither edge is a threefold level that lies clear of the other bands, so no split-off energy is given."]}, "run_times": {"this_property": ["r²SCAN+SOC single point with band energies (18 atoms, 75 k-points, with a search for the band edges over many further k-points): 55 s on 16 vCPUs (AMD EPYC)."]}}